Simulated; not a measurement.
{"formula": "Ca5C4S", "space_group": "Cm", "property": "band gap", "method": {"name": "HSE06, without phonons or spin–orbit coupling", "program": "dft", "known_error": "In our tests HSE06 left no gap in two magnets that are measured to have one of about 1 eV or more."}, "notes": ["The calculation keeps the crystal's symmetry, so it could miss a gap that needs orbitals or charges to order, or atoms to pair."], "caution": "The crystal's structure or ground state is in some doubt; see the notes after the results.", "structure": {"cell": {"a": 13.11, "b": 3.827, "c": 9.918, "beta": 114.17}, "sites": [["Ca", "2a", 0, 0, 0], ["Ca", "2a", 0.1712, 0, 0.7862], ["Ca", "2a", 0.3761, 0, 0.5706], ["Ca", "2a", 0.5923, 0, 0.3814], ["Ca", "2a", 0.7932, 0, 0.1644], ["C", "2a", 0.3498, 0, 0.0112], ["C", "2a", 0.4318, 0, 0.1372], ["C", "2a", 0.5335, 0, 0.815], ["C", "2a", 0.6192, 0, 0.9374], ["S", "2a", 0.2, 0, 0.2883]], "relaxed_in": "r²SCAN", "starting_structure": "a calculated one from the Open Quantum Materials Database"}, "values": {"band_gap_eV": 0.0}, "ground_state": {"method": "r²SCAN", "program": "dft", "energy_above_hull_meV_per_atom": 119, "band_gap_eV": 0.0, "magnetic_order": "ferromagnetic", "kind_of_order_is_decided_in_this_method": false}, "notes_on_the_results": {"notes": ["Neither spin has a gap at the Fermi level in HSE06.", "The remaining notes are on the crystal's structure and ground state.", "The magnetic order is undecided, since no order with opposed spins was tried. DFT often gives a metal weak moments that the real one lacks, so this one's may not be real."]}, "run_times": {"this_property": ["HSE06 single point with band energies (10 atoms, 81 k-points, bands at 12 k-points, spin-polarised): 85 s on 16 vCPUs (AMD EPYC)."]}}